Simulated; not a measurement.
{"formula": "AgCuZnGeTe4", "space_group": "I-4", "property": "relaxed structure and formation energy", "method": {"name": "r²SCAN+rVV10", "program": "dft", "known_error": "On compounds with a large volume per atom in our tests, it missed measured formation enthalpies by 0.06 eV per atom and volumes by 1.7% on average. Its competing phases and elements may have used any of our builds. Put on one zero, their energies agreed within 0.13 meV per atom in nine of ten, but about one magnetic run in fifty ended in another state."}, "notes": ["A learned potential took the relaxation's first steps, and DFT finished it. No distortion of lower symmetry was looked for, except any that an order of spins or orbitals brings, so the crystal may be unstable against one.", "The values with spin–orbit coupling rest on a further run, with no atom moved. All the others leave it out.", "The hull is built from a list of measured and predicted phases of these elements, in the same method. Most of those were relaxed by a learned potential and then loosely by DFT, which in a few left the potential's cell as it was.", "In our tests the cohesive energies of 22 transition metals missed by 0.4 eV per atom on average, and a compound carries its elements' errors in proportion.", "Our list of phases has no other structure of this formula, so none was compared.", "r²SCAN+rVV10 puts Cu's and Ag's filled d levels too high, so such a compound's gap is typically 0.6 to 1.1 eV too narrow, and can close."], "caution": "Some of these results are doubtful; see the notes after them.", "values": {"formation_energy_eV_per_atom": -0.175, "energy_above_hull_meV_per_atom": 25, "cohesive_energy_eV_per_atom": 3.06, "band_gap_eV": 0.0, "states_at_fermi_level_per_eV_per_atom": 0.04, "unenhanced_sommerfeld_coefficient_mJ_per_K2_per_mol_of_atoms": 0.09, "density_g_per_cm3": 6.0, "volume_Å3_per_atom": 28.36, "magnetic_order": "none", "formation_energy_with_spin_orbit_eV_per_atom": -0.17, "band_gap_with_spin_orbit_eV": 0.0, "states_at_fermi_level_with_spin_orbit_per_eV_per_atom": 0.05, "dimensions_of_bonding": 3, "is_polar": false, "nearest_neighbours_Å": {"Cu–Te": 2.54, "Ge–Te": 2.64, "Zn–Te": 2.67, "Ag–Te": 2.72}, "neighbours": {"Ag": "4 Te at 2.72 Å [AgTe₄ tetrahedron]", "Cu": "4 Te at 2.54 Å [CuTe₄ tetrahedron]", "Zn": "4 Te at 2.67 Å [ZnTe₄ tetrahedron]", "Ge": "4 Te at 2.64 Å [GeTe₄ tetrahedron]", "Te": "1 Cu at 2.54 Å, 1 Ge at 2.64 Å, 1 Zn at 2.67 Å and 1 Ag at 2.72 Å"}, "lowest_mixture_of_other_formulas": [{"formula": "Ag2ZnGeTe4", "space_group": "I-4", "share_of_atoms": 0.5, "formation_energy_eV_per_atom": -0.183, "structure_is_by_analogy": true}, {"formula": "Cu3GeTe4", "space_group": "I-42m", "share_of_atoms": 0.333, "formation_energy_eV_per_atom": -0.117, "structure_is_by_analogy": true}, {"formula": "ZnTe", "space_group": "F-43m", "share_of_atoms": 0.125, "formation_energy_eV_per_atom": -0.534, "structure_is_from": "the Materials Project"}, {"formula": "GeTe", "space_group": "R-3m", "share_of_atoms": 0.042, "formation_energy_eV_per_atom": -0.069, "structure_is_from": "Alexandria"}], "energy_above_that_mixture_meV_per_atom": 25}, "structure": {"cell": {"a": 6.098, "c": 12.204}, "sites": [["Ag", "2a", 0, 0, 0], ["Cu", "2b", 0, 0, 0.5], ["Zn", "2c", 0, 0.5, 0.25], ["Ge", "2d", 0, 0.5, 0.75], ["Te", "8g", 0.2345, 0.2393, 0.6236]], "relaxed_in": "r²SCAN+rVV10", "before_relaxation": {"source": "a calculated one from the Open Quantum Materials Database", "space_group": "I-4", "cell": {"a": 6.215, "c": 12.331}, "sites": [["Ag", "2a", 0, 0, 0], ["Cu", "2b", 0, 0, 0.5], ["Zn", "2c", 0, 0.5, 0.25], ["Ge", "2d", 0, 0.5, 0.75], ["Te", "8g", 0.2353, 0.2392, 0.6228]]}}, "notes_on_the_results": {"notes": ["The states at the Fermi level are averaged over about 0.1 eV. Its bands overlap so little that this average may be what gives it most of them, so they and the Sommerfeld coefficient are only rough.", "Through its 4 Te, Ag shares corners with 4 Cu, 4 Zn and 4 Ge. Through its 4 Te, Cu shares corners with 4 Ag, 4 Zn and 4 Ge. Through its 4 Te, Zn shares corners with 4 Ag, 4 Cu and 4 Ge. Through its 4 Te, Ge shares corners with 4 Ag, 4 Cu and 4 Zn.", "The formation energy is relative to fcc Ag, fcc Cu, hcp Zn, diamond Ge and trigonal Te.", "No lower state came from starting with parallel spins.", "It has no gap, as the valence and conduction bands overlap, by at least 0.12 eV.", "With spin–orbit coupling it has no gap, as the valence and conduction bands overlap by at least 0.22 eV. Without it there is none, as they overlap by at least 0.12 eV. The two overlaps come from different k-points, so a change in them needn't all be the coupling's."]}, "run_times": {"relaxation_and_ground_state": ["The learned potential PET-MAD, first guess at the structure, which DFT may not use (8 atoms): 10 s on 4 vCPUs (AMD EPYC).", "r²SCAN+rVV10 single point, 5 runs (8 atoms): from 8 s (128 k-points, light settings) to 43 s (432 k-points) on 4 vCPUs, summing to 90 s.", "r²SCAN+rVV10 relaxation (8 atoms, 200 k-points, 5 steps): 16 s on 16 vCPUs (AMD EPYC).", "r²SCAN+rVV10 single point with band energies, 2 runs (8 atoms, 200 k-points): 3 s (bands at 162 k-points) and 4 s (bands at 476 k-points) on one H100 GPU.", "r²SCAN+rVV10 single point with band energies (8 atoms, 200 k-points, bands at 18 k-points): 25 s on 4 vCPUs (Intel Xeon 6975P-C).", "r²SCAN+rVV10 single point with density of states (8 atoms, 75 k-points, 600-point k-mesh for the density of states): 59 s on 4 vCPUs (Intel Xeon 6975P-C).", "r²SCAN+rVV10+SOC single point with density of states (8 atoms, 75 k-points, 600-point k-mesh for the density of states): 49 s on 16 vCPUs (AMD EPYC).", "r²SCAN+rVV10+SOC single point with band energies (8 atoms, 75 k-points, bands at 10 k-points): 9 s on 16 vCPUs (AMD EPYC).", "Together these used 32 vCPU-minutes and 7 s of an H100."]}}